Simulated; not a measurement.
{"formula": "La6Zn2N", "space_group": "P2_1/c", "property": "orbital make-up of the electronic states", "method": {"name": "r²SCAN, with Löwdin's projections of the states", "program": "our DFT code", "known_error": "In our tests on 61 crystals, our DFT code and VASP agreed within 0.05 eV on a centre and 1 point on a share nine times in ten, but another choice of orbitals often changes a share by 10 to 60% of itself, and typically moves a centre by 0.1 eV, or by 0.3 for an early metal's d and 0.7 for a metal's p."}, "notes": ["Our DFT code projects the states on free atoms' orbitals, made orthogonal by Löwdin's method, and our own script averages over energy, so counts and shares are approximate.", "A shell's centre is the mean energy of the middle 80% of its filled states, over all its element's atoms, and its marks are the means around their 10% and 90% points. Its count includes its share of the bonds, so a formally empty shell has one too.", "What a shell has below the lowest energy that is counted, as in the 2s bands of N, O and F, is left out, so its count can be short.", "In our tests against measurement (in arXiv:1505.05245 and arXiv:2007.11150), r²SCAN put the d states of Zn and Cd 1.6 to 3.2 eV too high.", "Energies are from the Fermi level, and states are counted down to −12 eV, or −17 for Zn 3d. A shell may have gaps between its marks, so its centre is a mean and needn't be a level. Weight in a distant band can pull a mark far out, and the centre too.", "Densities of states are of both spins, and are converged to about 5%, except beside narrow peaks and in dips. Those at the Fermi level are averaged over about 0.1 eV, so beside a steep edge they take in its tail.", "The rest of the states lies in shells that aren't named, such as most elements' outer s, or in no orbital, as between the atoms. Most metals' empty p shells aren't projected on, so their neighbours' counts and shares take in part of that weight.", "The d shell of La is wide enough to take in part of the neighbours' states, so its weight in the filled states and at the Fermi level can be too high.", "The f shell of La is empty in the free atom, so its count is mixed in from other states, and its weight in the filled states and at the Fermi level depends much on the projection."], "caution": "The crystal's structure or ground state is in some doubt; see the notes after the results.", "structure": {"cell": {"a": 6.78, "b": 7.391, "c": 12.491, "beta": 121.78}, "sites": [["La", "4e", 0.1339, 0.205, 0.4507], ["La", "4e", 0.2617, 0.6788, 0.45], ["La", "4e", 0.3491, 0.0197, 0.2328], ["Zn", "4e", 0.181, 0.0864, 0.7411], ["N", "2a", 0, 0, 0]], "relaxed_in": "r²SCAN", "starting_structure": "a calculated one from the Alexandria database"}, "values": {"filled_shells": {"La 5d": {"electrons_per_atom": 2.2, "centre_eV": -1.31, "lower_mark_eV": -3.8, "upper_mark_eV": -0.2}, "La 4f": {"electrons_per_atom": 0.1, "centre_eV": -1.33, "lower_mark_eV": -3.7, "upper_mark_eV": -0.2}, "Zn 3d": {"electrons_per_atom": 9.9, "centre_eV": -7.18, "lower_mark_eV": -7.2, "upper_mark_eV": -7.1}, "N 2p": {"electrons_per_atom": 3.9, "centre_eV": -3.4, "lower_mark_eV": -3.6, "upper_mark_eV": -2.5}}, "states_at_the_fermi_level_per_eV_per_atom": 0.77, "mean_states_per_eV_per_atom_in_ranges_from_the_fermi_level": {"−1.5 to 0 eV": 0.95, "−0.3 to 0 eV": 0.82, "0 to 0.3 eV": 0.94, "0 to 1.5 eV": 1.28}, "shares_at_the_fermi_level_percent": {"La 5d": 74, "La 4f": 7, "N 2p": 1, "the rest": 17}, "states_at_the_fermi_level_per_eV_per_atom_of_its_element": {"La 5d": 0.85, "La 4f": 0.085, "Zn 3d": 0.012, "N 2p": 0.085}}, "ground_state": {"method": "r²SCAN", "program": "our DFT code", "energy_above_hull_meV_per_atom": 54, "magnetic_order": "ferromagnetic", "kind_of_order_is_decided_in_this_method": false}, "notes_on_the_results": {"notes": ["Within 1.5 eV of the Fermi level the density of states, per eV and atom and averaged over about 0.1 eV, is highest (1.83) at the upper end of that range. Within 1.5 eV of the Fermi level it is lowest (0.73) at the lower end of that range.", "The remaining notes are on the crystal's structure and ground state.", "The magnetic order is undecided, since the lowest states are too close to rank with confidence. DFT often gives a metal weak moments that the real one lacks, so this one's may not be real."]}, "run_times": {"this_property": ["Our DFT code, r²SCAN single point with density of states, 2 runs (18 atoms, 120 k-points, 630-point k-mesh for the density of states, spin-polarised): 7.8 to 14 min each on 16 vCPUs (AMD EPYC)."]}}